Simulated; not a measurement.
{"formula": "Ni6SnSe2", "space_group": "I4mm", "property": "orbital make-up of the electronic states", "method": {"name": "r²SCAN, with Löwdin's projections of the states", "program": "our DFT code", "known_error": "In our tests on 61 crystals, our DFT code and VASP agreed within 0.05 eV on a centre and 1 point on a share nine times in ten, but another choice of orbitals often changes a share by 10 to 60% of itself, and typically moves a centre by 0.1 eV, or by 0.3 for an early metal's d and 0.7 for a metal's p."}, "notes": ["Our DFT code projects the states on free atoms' orbitals, made orthogonal by Löwdin's method, and our own script averages over energy, so counts and shares are approximate.", "A shell's centre is the mean energy of the middle 80% of its filled states, over all its element's atoms, and its marks are the means around their 10% and 90% points. Its count includes its share of the bonds, so a formally empty shell has one too.", "Energies are from the Fermi level, and states are counted down to −12 eV, or −17 for Sn 5s, Sn 5p and Se 4p. A shell may have gaps between its marks, so its centre is a mean and needn't be a level. Weight in a distant band can pull a mark far out, and the centre too.", "Densities of states are of both spins, and are converged to about 5%, except beside narrow peaks and in dips. Those at the Fermi level are averaged over about 0.1 eV, so beside a steep edge they take in its tail.", "The rest of the states lies in shells that aren't named, such as most elements' outer s, or in no orbital, as between the atoms. Most metals' empty p shells aren't projected on, so their neighbours' counts and shares take in part of that weight.", "These states are calculated without spin–orbit coupling, which would split Se 4p and Sn 5p."], "caution": "The crystal's structure or ground state is in some doubt; see the notes after the results.", "structure": {"cell": {"a": 3.666, "c": 18.564}, "sites": [["Ni", "2a", 0, 0, 0], ["Ni", "2a", 0, 0, 0.2988], ["Ni", "4b", 0, 0.5, 0.0999], ["Ni", "4b", 0, 0.5, 0.3987], ["Sn", "2a", 0, 0, 0.4986], ["Se", "2a", 0, 0, 0.176], ["Se", "2a", 0, 0, 0.8156]], "relaxed_in": "r²SCAN", "starting_structure": "a calculated one from the Materials Project"}, "values": {"filled_shells": {"Ni 3d": {"electrons_per_atom": 8.9, "centre_eV": -1.97, "lower_mark_eV": -3.9, "upper_mark_eV": -0.7}, "Sn 5s": {"electrons_per_atom": 1.4, "centre_eV": -9.02, "lower_mark_eV": -10.8, "upper_mark_eV": -4.1}, "Sn 5p": {"electrons_per_atom": 3.1, "centre_eV": -4.72, "lower_mark_eV": -7.3, "upper_mark_eV": -2.2}, "Se 4p": {"electrons_per_atom": 4.5, "centre_eV": -5.12, "lower_mark_eV": -7.1, "upper_mark_eV": -1.7}}, "states_at_the_fermi_level_per_eV_per_atom": 0.5, "mean_states_per_eV_per_atom_in_ranges_from_the_fermi_level": {"−1.5 to 0 eV": 1.57, "−0.3 to 0 eV": 0.61, "0 to 0.3 eV": 0.67, "0 to 1.5 eV": 0.47}, "shares_at_the_fermi_level_percent": {"Ni 3d": 74, "Se 4p": 15, "Sn 5p": 5, "the rest": 5}, "states_at_the_fermi_level_per_eV_per_atom_of_its_element": {"Ni 3d": 0.56, "Sn 5s": 0.017, "Sn 5p": 0.21, "Se 4p": 0.34}}, "ground_state": {"method": "r²SCAN", "program": "our DFT code", "energy_above_hull_meV_per_atom": 48, "magnetic_order": "ferrimagnetic", "kind_of_order_is_decided_in_this_method": false}, "notes_on_the_results": {"notes": ["Within 1.5 eV of the Fermi level the density of states, per eV and atom and averaged over about 0.1 eV, is highest (2.82) at −1.40 eV. Within 1.5 eV of the Fermi level it is lowest (0.100) at the upper end of that range.", "The remaining notes are on the crystal's structure and ground state.", "The magnetic order is undecided, since the lowest states are too close to rank with confidence. DFT often gives a metal weak moments that the real one lacks, so this one's may not be real."]}, "run_times": {"this_property": ["Our DFT code, r²SCAN single point with density of states (18 atoms, 500 k-points, 2,916-point k-mesh for the density of states, spin-polarised): 20 min on 16 vCPUs (AMD EPYC)."]}}